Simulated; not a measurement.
{"formula": "LiScHfS4", "space_group": "Imma", "property": "band gap", "method": {"name": "HSE06, without phonons or spin–orbit coupling, but for the values that name the coupling", "program": "dft", "known_error": "In our tests on 150 semiconductors to which it gave 1 to 4 eV, HSE06 missed the measured gap by 0.3 eV on average, and was up to about 1 eV too narrow in ionic ones."}, "notes": ["The change that spin–orbit coupling makes to the gap is from HSE06 made self-consistent with it.", "In our tests on 16 gaps under 4 eV, HSE06 with the coupling was 0.2 eV narrower than measured on average, and it can be 1 eV narrower in an ionic crystal."], "structure": {"cell": {"a": 7.458, "b": 7.504, "c": 10.598}, "sites": [["Li", "4e", 0, 0.25, 0.6198], ["Sc", "4a", 0, 0, 0], ["Hf", "4c", 0.25, 0.25, 0.25], ["S", "8h", 0, 0.0162, 0.2455], ["S", "8i", 0.2365, 0.25, 0.0112]], "relaxed_in": "r²SCAN", "starting_structure": "a calculated one from the Alexandria database"}, "values": {"band_gap_eV": 2.14, "gap_type": "direct", "valence_top_at": "Γ", "conduction_bottom_at": "Γ", "least_direct_gap_eV": 2.14, "band_gap_with_spin_orbit_eV": 2.09, "least_direct_gap_with_spin_orbit_eV": 2.09}, "ground_state": {"method": "r²SCAN", "program": "dft", "energy_above_hull_meV_per_atom": 0, "band_gap_eV": 1.57, "band_gap_with_spin_orbit_eV": 1.52, "magnetic_order": "none"}, "run_times": {"this_property": ["HSE06 single point with band energies (14 atoms, 3×3×3 k-mesh, bands at 3 k-points): 12 s on 16 vCPUs (AMD EPYC).", "HSE06 single point (14 atoms, 16 k-points): 8 s on 16 vCPUs (AMD EPYC).", "HSE06+SOC single point (14 atoms, 16 k-points): 33 s on 16 vCPUs (AMD EPYC).", "Together these used 14 vCPU-minutes."]}}